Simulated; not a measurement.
{"formula": "Y8Si11", "space_group": "Imm2", "property": "surface energy and work function", "of": {"face": "(0 1 3)", "terminations": ["half a plane of Si, with Y at 0.74 Å beneath it as cut", "half a plane of Si, with Y at 0.09 Å and Si at 0.33 Å beneath it as cut"]}, "method": {"name": "r²SCAN on a slab", "program": "dft", "known_error": "In our r²SCAN tests, work functions were 0.2 eV too low on average and up to 0.7 (37 faces of 16 crystals), and five elements' mean surface energies within 21% of measurement; compounds' are untested."}, "notes": ["Those differ slightly, which adds to the error of any difference between the runs, and can by itself fail a check.", "The surface stress is rough: in our test on one face of a metal, it went from 0.8 to 1.9 N/m with the mesh and the thickness.", "The cut leaves half of one plane on each side, and a face that ends in a whole plane can have very different values.", "The slab's two sides differ, so its energy and stress are their means, and any pair of numbers is in the order of the terminations.", "The slab is bare and stoichiometric. A learned potential (PET-OMat) chose its cut and starting positions, from which r²SCAN relaxed it, with its middle held. A reconstruction may have been missed, and no other thickness was tried."], "values": {"mean_surface_energy_J_per_m2": 1.26, "work_function_eV": [3.82, 3.76], "mean_tensile_surface_stress_averaged_over_directions_N_per_m": 0.9, "outer_atoms_move_out_from_slab_middle_A": [{"Si": -0.13}, {"Si": -0.29}]}, "structure": {"cell": {"a": 4.233, "b": 7.671, "c": 24.01}, "sites": [["Y", "2a", 0, 0, 0], ["Y", "2a", 0, 0, 0.2731], ["Y", "2b", 0, 0.5, 0.0046], ["Y", "2b", 0, 0.5, 0.2754], ["Y", "4d", 0, 0.2503, 0.8717], ["Y", "4d", 0, 0.2565, 0.1437], ["Si", "2a", 0, 0, 0.3973], ["Si", "2a", 0, 0, 0.5912], ["Si", "2a", 0, 0, 0.6893], ["Si", "2b", 0, 0.5, 0.3993], ["Si", "2b", 0, 0.5, 0.6805], ["Si", "4d", 0, 0.247, 0.4595], ["Si", "4d", 0, 0.256, 0.747], ["Si", "4d", 0, 0.2968, 0.5587]], "relaxed_in": "r²SCAN", "starting_structure": "a calculated one from the Open Quantum Materials Database", "slab": {"atoms": 76, "thickness_A": 11.1, "surface_cell": {"a": 8.47, "b": 16.76, "gamma": 82.7}}}, "ground_state": {"method": "r²SCAN", "program": "dft", "energy_above_hull_meV_per_atom": 4, "magnetic_order": "none"}, "notes_on_the_results": {"notes": ["The cut breaks 23.4 Y–Si (2.92 to 3.33 Å), 7.1 Y–Y (3.67 to 3.71 Å) and 4.3 Si–Si (2.40 to 2.41 Å) bonds per nm², for the two new faces together.", "Another cut of this face gives 1.27 J/m², as the mean of its two sides."]}, "run_times": {"this_property": ["The learned potential PET-OMat, first guess at the structure, which DFT may not use (19 atoms): 11 s on 4 vCPUs (AMD EPYC).", "The learned potential PET-OMat, screening and relaxations of candidate slabs, 3 runs (at most 112 atoms): from 82 s (1 face) to 3.1 min (15 faces) on 16 vCPUs, summing to 7.0 min.", "r²SCAN relaxation in a fixed cell (19 atoms, 45 k-points, cell with vacuum, 5 steps): 52 s on 4 vCPUs (Intel Xeon 6975P-C).", "r²SCAN relaxation in a fixed cell (38 atoms, 27 k-points, cell with vacuum, 5 steps): 40 s on 16 vCPUs (AMD EPYC).", "r²SCAN single point, 2 runs (cell with vacuum): 3.2 min (19 atoms, 104 k-points) and 4.4 min (38 atoms, 65 k-points) on 4 vCPUs.", "r²SCAN single point (19 atoms, 624 k-points): 69 s on 16 vCPUs (AMD EPYC).", "r²SCAN single point (19 atoms, 585 k-points): 25 min on 4 vCPUs (Intel Xeon Platinum 8488C).", "r²SCAN relaxation in a fixed cell, 3 runs (cell with vacuum, 6 steps): from 49 s (38 atoms, 27 k-points) to 2.7 min (76 atoms, 15 k-points) on 16 vCPUs (AMD EPYC), summing to 4.4 min.", "r²SCAN single point, 5 runs: from 47 s (19 atoms, 624 k-points) to 3.0 min (76 atoms, 28 k-points, cell with vacuum) on 16 vCPUs (AMD EPYC), summing to 7.5 min.", "Together these used 7.8 vCPU-hours.", "These runs were for 5 cuts of its faces together."]}}